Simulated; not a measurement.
{"formula": "BeP2", "space_group": "C2/c", "property": "point defect", "of": {"defect": "P vacancy", "site": ["P", "4e", 0, 0.067, 0.25]}, "method": {"name": "HSE06 supercell at one k-point, with the atoms held where r²SCAN left them after a search in PBEsol, and corrected for its size", "program": "VASP 6.6.1, with our DFT code for the band gap and the permittivities, and pydefect 0.10.1 for the correction", "known_error": "This sort of defect wasn't checked systematically, but donors' levels deeper than 0.1 eV were 0.3 eV from measured ones on average, and anion vacancies' 0.5 eV."}, "caution": "Some of these results are doubtful; see the notes after them.", "values": {"host_band_gap_eV": 1.55, "stable_charges": [1, 0, -1], "further_charges_may_be_stable": true, "transition_levels": [{"charges": "+1/0", "above_valence_band_eV": 0.57, "below_conduction_band_eV": 0.98}, {"charges": "0/-1", "above_valence_band_eV": 1.32, "below_conduction_band_eV": 0.23}]}, "structure": {"cell": {"a": 10.041, "b": 10.04, "c": 7.923, "beta": 108.42}, "sites": [["Be", "8f", 0.0835, 0.1864, 0.0765], ["Be", "8f", 0.1703, 0.4394, 0.4269], ["P", "4e", 0, 0.067, 0.25], ["P", "4e", 0, 0.5578, 0.25], ["P", "8f", 0.0807, 0.312, 0.5796], ["P", "8f", 0.1659, 0.064, 0.9158], ["P", "8f", 0.2462, 0.3122, 0.2531]], "relaxed_in": "r²SCAN", "starting_structure": "a calculated one from the Materials Project"}, "ground_state": {"method": "r²SCAN", "program": "our DFT code", "energy_above_hull_meV_per_atom": 0, "magnetic_order": "none"}, "notes_on_the_results": {"notes": ["Charges from +3 to −1 were calculated, in a supercell of 72 atoms whose images lie 10.0 Å apart. There, at one mean-value k-point, away from Γ, VASP relaxed 16 defect structures with PBEsol, and then, with r²SCAN, the best at each charge that the defect held. A relaxation stops, often at its first step in the second functional, once it is predicted to gain under 4 meV more in the first or 8 meV in the second, and that gain is counted. One that runs out of steps may have up to 50 meV left. The size correction (after Kumagai and Oba) uses a static permittivity of 9.2 to 9.4 by axis. Of three sites it is on the one that is lowest at a charge of +1, by 0.03 and 0.18 eV in PBEsol. Its other charges were started only there, and on another site its levels may differ. Of the five sites that P has, only three were calculated.", "VASP then ran HSE06 on three of the defect's structures and on the perfect cell, with the atoms held. Those are the states that were stable in r²SCAN or might become so, and the hybrid hasn't tested any other charge. The valence-band top is the perfect cell's highest level, moved by r²SCAN's step from its k-point to the true top, and the gap of 1.5 eV is HSE06's by our DFT code.", "As the Fermi level rises through the gap, the defect's charge seems to go from +1 to 0, then −1. (+1/0) lies 0.57 eV above the valence-band top and 0.98 eV below the conduction-band bottom. (0/−1) lies 1.32 eV above the valence-band top and 0.23 eV below the conduction-band bottom.", "Counting from the valence-band top, the study from r²SCAN's energies, in the same gap, has (+1/0) at 0.59 eV; (0/−1) at 1.41 eV.", "At a charge of +1, its 2 nearest Be (at first 2.18 Å away) move about 0.3 Å outwards, and its 2 nearest P (at first 2.20 Å away) move about 0.45 Å inwards. At a charge of 0, with one unpaired electron and 64% of the atoms' spin on two P, its 2 nearest Be (at first 2.18 Å away) move about 0.25 Å outwards, and its 2 nearest P (at first 2.20 Å away) move about 0.15 Å inwards. At a charge of −1, its 2 nearest Be (at first 2.18 Å away) move about 0.05 Å inwards, and its 2 nearest P (at first 2.20 Å away) move about 0.25 Å inwards.", "The study in r²SCAN has these doubts, which the hybrid hasn't tested. A separate search, for the crystal's doping limits, found this defect lower, with a formation energy at the valence-band top of 3.47 eV at a charge of −1, though perhaps on another site. So a stable charge or a level may be missing or wrong here.", "The remaining notes are on the crystal's structure and ground state.", "At its size, the gap in r²SCAN is typically 20 to 40% too narrow, by our tests, and can be under half the real one."]}, "run_times": {"this_property": ["Our DFT code, r²SCAN single point (24 atoms, 32 k-points): 19 s on 4 vCPUs (Intel Xeon).", "Our DFT code, HSE06 single point with band energies (24 atoms, 45 k-points, bands at 4 k-points): 2.4 min on 16 vCPUs (AMD EPYC).", "Our DFT code, r²SCAN single point with band energies (24 atoms, 48 k-points, bands at 4 k-points): 22 s on 4 vCPUs (Intel Xeon).", "Our DFT code, r²SCAN DFPT Γ-point phonons, permittivity and Born charges with their ground state (24 atoms, 60 k-points, further k-points of its own for the field's response): 52 s on 16 vCPUs (AMD EPYC).", "pydefect, finite-size charge corrections, 17 runs: 2 s each on 4 vCPUs (AMD EPYC), summing to 34 s.", "Its runs, timed or not, include those on the perfect crystal, and the semilocal search for the defect's structures."]}}